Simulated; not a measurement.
{"defect": "a vacancy of O", "passivant": "H", "place": "2.1 Å into the amorphous HfO₂ from interface 1, monolayer MoS₂ under amorphous HfO₂", "stack": "amorphous HfO₂ on monolayer MoS₂", "series": ["the passivants of one O vacancy (at O124, a vacancy of O) in a stack of amorphous HfO₂ on monolayer MoS₂, by the passivant", "H at the O vacancy of amorphous HfO₂ in a stack of amorphous HfO₂ on monolayer MoS₂, by its depth at interface 1, monolayer MoS₂ under amorphous HfO₂"], "model": "The clean cell has 198 atoms and is 12.7 × 11.0 Å in the plane. It repeats 6 Å of monolayer MoS₂ and 13 Å of amorphous HfO₂, with no vacuum. The periodic stack alternates unstrained monolayer MoS₂ with amorphous HfO₂, whose outermost O atoms are 11 Å apart, across van der Waals gaps. One S atom has a weak bond of 2.9 Å to an exposed Hf. The oxide's faces have 2.9 hydroxyl groups per nm². The oxide was melted and quenched alone, between flat walls, on the learned potential NEP89, and then annealed on the learned potential PET-MAD, while a restraint kept the film from polarising along the normal. This one was chosen from 8 that r²SCAN+rVV10 relaxed, by their energies, gaps, built-in fields and odd coordinations. r²SCAN+rVV10 aged it by keeping whichever of 252 local disturbances lowered it without ordering the glass further, and relaxed its atoms and its period. It is one model of many possible local structures.", "method": "Plane-wave PAW DFT in our DFT code, with waves that fade out about a cutoff of 510 eV and end at 561, the one k-point (¼, ¼, ¼) and 0.01 eV of Gaussian smearing. The meta-GGA r²SCAN and the screened hybrid HSE06 each relaxed all the atoms, at a fixed lattice. In this stack r²SCAN has rVV10 and HSE06 has D3(BJ), and the others have no dispersion. In the model that corrects for periodic images, the sheet has its bulk crystal's permittivities over one layer's spacing, and a further 0.6 Å of vacuum, with smoothed edges, parts it from the insulator on each side. That width was fitted to the far atoms' potentials in 58 charged states of such stacks with glasses, and in five with h-BN. The learned potential PET-MAD, which knows no charge, relaxed 36 starts of the bare defect and 44 with the passivant, and proposed their forms. Rough neutral single points, and then the relaxed states' orbitals, suggested which charges could be stable with the Fermi level between about -0.8 and 3.7 eV on HSE06's scale below. No charge past ±4 was tried, nor past ±2 in a cell that differs from the clean one only by an O atom or an added H. r²SCAN relaxed the likeliest forms, and any that were built by rule, with the charge +2, +1 or 0 when bare and +3, +1 or 0 with the passivant. In each charge that the bare defect or the passivated one held, it also relaxed any new form among the lowest two that another learned potential found from those forms and 32 or more distortions. For the bare and the passivated defect that search had two rounds, whose starts and forms are counted together, repeats included. The second had more and other distortions, and handed up to twice as many forms to r²SCAN. HSE06 relaxed the lowest of them, and further starts. Each charge's lowest state was then solved again with a free spin and a search for lower electronic states. A charge counts only if it stays at the defect, and its periodic images are removed by this study's own solution of Komsa and Pasquarello's model for layered dielectrics. The single points are only of the charges that HSE06 holds. So small a cell can't show a shallow level. A layer's band edges are calculated apart, in the same functional on a k-mesh, and lined up by the potential at its inner atoms. They are the bulk material's, and lack a thin layer's confinement, though a monolayer's are those of the lone sheet. A crystal's have r²SCAN's shift from spin–orbit coupling, which nothing else has, and a glass's lie in the tails of its bands. No energy has vibrations or temperature.", "known_errors": "Against 10 measured activation energies of H₂'s reaction with dangling bonds and of the H's loss, with zero-point terms, HSE06 was 0.35 eV off on average (16% of their size). That missed our marks, but beat predicting no change between like cases. The others' mean misses were: HISS 0.36 eV (17%), r²SCAN 0.39 eV (18%). At the Si and Ge of a channel, its barriers counted from H₂ in the gas were on average 0.33 eV too low (21%), and its energies to free an H atom 0.48 eV too high (18%). Some of the measured barriers count from H₂ dissolved in the oxide, which could move that first error by 0.1 eV (6%) either way. Those are all in Si, SiGe, SiC or SiO₂, and no other material's, passivant's or step's energy was checked. r²SCAN's anharmonic X–H stretches were on average 2.6% from 12 measured ones, some of them on free surfaces. That failed our check, as it did no better between like cases than predicting no change. Against 10 measured levels of dangling bonds at Si and SiC under SiO₂, HSE06 was 0.58 eV off on average (28% of the gap). That failed our check, as it did no better between like cases than predicting no change. On Si its +1/0 levels were on average 0.31 eV too low (28%), and its 0/−1 levels 0.13 eV too high (12%). On SiC those of a C adatom over a second-layer C, which may not be the measured centre, were 2.01 eV too high (62%). Against 46 measured levels of main-group defects in bulk crystals, placed in the middle of such stacks' channels, HSE06 gave a value for 43, and was 0.13 eV off on average (7% of the gap). That missed our marks, but beat predicting no change between like cases. Against 24 measured levels of transition metals placed likewise, HSE06 was 0.18 eV off on average (13% of the gap). That passed our check. Against 9 measured levels in insulators, which are less surely assigned, HSE06 gave a value for 7, and was 0.54 eV off on average (8% of the insulator's calculated gap), mostly too low. That missed our marks, but beat predicting no change between like cases. Against 36 measured valence offsets at insulators, HSE06 was 0.73 eV off on average (36% of their size), mostly too low. That missed our marks, but beat predicting no change between like cases. HSE06's isotropic hyperfine couplings were a median of 22% from 9 measured ones. That missed our marks, but beat predicting no change between like cases. A 4×4 k-mesh moved r²SCAN's formation energies of seven defects by up to 0.03 eV (about 1%) in a stack on Si that is 12 Å wide, and a Si vacancy's by 0.18 eV (about 5%) in one of 11 Å. The search for forms had one round unless the method says two, and it can miss a lower one, above all in a glass. After one round, a harder search put some charge over 0.1 eV lower in r²SCAN in 18 of 70 random defects, by 0.55 eV on average (19% of those formation energies) and up to 1.3. After two, a third round did so in 8 of 50 others, by 0.47 eV on average (23% of those formation energies) and up to 1.0. A state with fewer than two unpaired electrons had our DFT code's light search for lower electronic states, and its standard one lowered none of 180 such states. In 139 defects, VASP's r²SCAN levels on the same structures differed by 0.02 eV on average (0.8% of the first layer's HSE06 gap). In 73 cases drawn at random, a wider search from another seed found a passivated form over 0.1 eV lower in r²SCAN for 21, by up to 3.44 eV (74% of its binding energy). In 69 cases, VASP's r²SCAN binding energy on the same structures differed by 0.03 eV on average (0.5%).", "notes": ["In HSE06's charge +3 the passivant has left the vacancy's neighbours, and bonds only to O160. That charge's energies and levels are those of the open vacancy with the passivant beside it.", "The lone interstitial: In HSE06's charge +1 it brings the new bond O119–H199.", "Bare: In charge +2 the atoms ended in different forms in HSE06 and r²SCAN, so part of their difference is one of structure.", "Bare: No vacancy was annealed. An ionic glass can close up around an ionised one, so charge +2 may reach lower forms, which would raise its levels. In two bulk cells of amorphous IGZO, anneals gained 0.5 to 0.9 eV, though much of that may have been the glass's own ageing.", "Bare: None of the other charges that were tried gave HSE06 a deep level in that range. This cell can't show a shallow level.", "Bare: The defect may have further levels in its own layer's wider gap, since a charge whose orbital lies in the bands of monolayer MoS₂ can't be kept on it here.", "With the passivant: In HSE06's charge +3 the stack has rebonded well beyond the defect, and an atom over 5 Å away has moved by over 1 Å. Its energy and levels include that rearrangement.", "With the passivant: The defect may have further levels in its own layer's wider gap, since a charge whose orbital lies in the bands of monolayer MoS₂ can't be kept on it here.", "With the passivant: In charge +3 it lies 0.2 Å into the amorphous HfO₂ from interface 1, monolayer MoS₂ under amorphous HfO₂.", "With the passivant: At a level outside the gap of monolayer MoS₂, one of the two charges would in time give its carrier to those bands. It stays at the defect here, since this thin cell's gap is wider or its own atoms hold it."], "conventions": "Edges, levels and orbitals count from each functional's own valence edge of monolayer MoS₂, where that layer comes nearest to the bare defect, though a lone interstitial inside that layer counts from the edge at its own place. A built-in field makes that edge vary with depth, which moves any energy that changes the charge. A binding energy is what it takes to remove the passivant, and a reaction energy is negative where passivation gives energy off. An energy at an edge or at mid-gap has the Fermi level there in monolayer MoS₂, and each defect in its lowest held charge. Atoms keep their numbers in the clean stack, added ones follow those, and z runs across the layers. Each near atom is at its periodic image nearest the defect, so a bond may cross the cell's edge. An IAO charge is an atom's charge in our DFT code's intrinsic atomic orbitals.", "band_edges_eV": {"HSE06": {"monolayer MoS₂": {"valence": 0.0, "conduction": 2.12}, "amorphous HfO₂": {"valence": -0.83, "conduction": 4.72}}, "HISS": {"monolayer MoS₂": {"valence": 0.0, "conduction": 2.14}, "amorphous HfO₂": {"valence": -1.27, "conduction": 5.09}}, "TASK": {"monolayer MoS₂": {"valence": 0.0, "conduction": 1.76}, "amorphous HfO₂": {"valence": -0.37, "conduction": 4.95}}, "r²SCAN": {"monolayer MoS₂": {"valence": 0.0, "conduction": 1.73}, "amorphous HfO₂": {"valence": -0.43, "conduction": 3.99}}}, "binding_energy_eV": {"against a free H atom": {"at the valence edge": {"HSE06": 4.47, "HISS": 4.53, "r²SCAN": 4.04}, "at mid-gap": {"HSE06": 3.41, "HISS": 3.45, "r²SCAN": 3.18}, "at the conduction edge": {"HSE06": 2.35, "HISS": 2.38, "r²SCAN": 2.34}}, "against interstitial H, as found at one place 5.4 Å into the amorphous HfO₂": {"at the conduction edge, where HSE06 gives that the charge +1": {"r²SCAN": -0.45}}}, "reaction_energy_at_mid-gap_eV": {"exchanging atoms with H₂ molecules": {"HISS": -1.19, "r²SCAN": -0.84}}, "effect on the gap of monolayer MoS₂": {"bare, it has the charge +2 across the gap, as a fixed charge or an ionised donor; with the passivant, it has the charge +3 across the gap, as a fixed charge or an ionised donor, but in charge +3 the passivant has left the vacancy": ["HSE06", "HISS", "TASK"], "bare, it has the charge +2 across the gap, as a fixed charge or an ionised donor; with the passivant, it has a deep level in the gap, but in charge +3 the passivant has left the vacancy": ["r²SCAN"]}, "lowest_held_charges_as_the_Fermi_level_rises_through_that_gap": {"bare": {"HSE06": ["+2"], "HISS": ["+2"], "TASK": ["+2"], "r²SCAN": ["+2"]}, "passivated": {"HSE06": ["+3"], "HISS": ["+3"], "TASK": ["+3"], "r²SCAN": ["+3", "+1"]}}, "charge_transition_levels_eV": {"bare": "No deep level was found.", "passivated": {"+3/+1": {"HSE06": 2.15, "HISS": 2.29, "TASK": 1.95, "r²SCAN": 1.72}}}, "agreement_of_the_functionals": {"spread_of_the_binding_energy_at_mid-gap": "0.27 eV, or 8% of HSE06's binding energy", "all_give_the_reaction_with_the_elements_one_sign": true}, "bare_at_mid-gap_in_HSE06": [{"charge": "+2", "net_spin_moment_mu_B": 0, "atoms": [{"atom": "Hf53", "bonds_angstrom": {"O183": 1.927, "O110": 2.003, "O157": 2.016, "O120": 2.11, "O155": 2.297, "O180": 2.714}, "iao_charge": 1.58, "iao_charge_in_the_clean_stack": 1.6}, {"atom": "Hf73", "bonds_angstrom": {"O105": 1.957, "O178": 1.964, "O157": 1.987, "O170": 1.99, "O141": 2.231}, "iao_charge": 1.5, "iao_charge_in_the_clean_stack": 1.51}, {"atom": "Hf69", "bonds_angstrom": {"O160": 1.927, "O129": 1.999, "O190": 1.999, "O178": 2.098, "O166": 2.126}, "iao_charge": 1.55, "iao_charge_in_the_clean_stack": 1.56}, {"atom": "Hf60", "bonds_angstrom": {"O161": 1.948, "O170": 2.071, "O172": 2.089, "O126": 2.117, "O137": 2.134, "O169": 2.173}, "iao_charge": 1.53, "iao_charge_in_the_clean_stack": 1.52}, {"atom": "O157", "bonds_angstrom": {"Hf73": 1.987, "Hf53": 2.016}, "bond_angles_degrees": [153.4], "iao_charge": -0.79, "iao_charge_in_the_clean_stack": -0.81}, {"atom": "Hf93", "bonds_angstrom": {"O105": 2.074, "O110": 2.081, "O104": 2.091, "O102": 2.11, "O172": 2.114, "O180": 2.222, "O130": 2.412}, "iao_charge": 1.52, "iao_charge_in_the_clean_stack": 1.49}], "distances_across_the_defect_angstrom": {"Hf73–Hf69": 3.58, "Hf53–Hf73": 3.9, "Hf53–Hf69": 4.81}, "new_bonds_angstrom": {"Hf53–O180": 2.71, "Hf93–O130": 2.41}, "broken_bonds_angstrom": {"Hf60–O157": 3.12, "Hf93–O157": 2.94}, "largest_move_of_a_host_atom_angstrom": {"within 5 Å": 0.96, "beyond": 1.19}, "included_correction_for_periodic_images_eV": 0.19}], "passivated_in_HSE06": [{"charge": "+3", "net_spin_moment_mu_B": 0, "atoms": [{"atom": "H199", "bonds_angstrom": {"O160": 0.973}, "iao_charge": 0.35}, {"atom": "Hf60", "bonds_angstrom": {"O161": 1.979, "O172": 2.076, "O170": 2.083, "O137": 2.131, "O126": 2.157, "O169": 2.162}, "iao_charge": 1.57, "iao_charge_in_the_clean_stack": 1.52}, {"atom": "O157", "bonds_angstrom": {"Hf73": 2.036, "Hf53": 2.054, "Hf93": 2.562}, "bond_angles_degrees": [88.0, 95.4, 149.1], "iao_charge": -0.81, "iao_charge_in_the_clean_stack": -0.81}, {"atom": "Hf83", "bonds_angstrom": {"O145": 1.959, "O153": 1.967, "O166": 2.015, "O108": 2.098, "O148": 2.134}, "iao_charge": 1.57, "iao_charge_in_the_clean_stack": 1.56}, {"atom": "O129", "bonds_angstrom": {"Hf69": 1.978, "Hf86": 2.025, "Hf73": 2.327}, "bond_angles_degrees": [97.4, 98.6, 152.9], "iao_charge": -0.75, "iao_charge_in_the_clean_stack": -0.77}], "new_bonds_angstrom": {"Hf52–O143": 2.58, "Hf53–O180": 2.61, "Hf54–O105": 2.77, "Hf58–O159": 2.5, "Hf73–O129": 2.33, "Hf93–O130": 2.35, "O160–H199": 0.97}, "broken_bonds_angstrom": {"Hf60–O157": 2.87, "Hf83–O129": 3.33}, "largest_move_of_a_host_atom_angstrom": {"within 5 Å": 0.97, "beyond": 1.2}, "included_correction_for_periodic_images_eV": 0.36, "near_atoms_angstrom": {"O157": [1.92, -0.26, 0.55], "O129": [-1.04, -1.18, 1.5], "Hf69": [-2.06, -0.93, -0.17], "Hf73": [0.92, -2.04, 0.58], "O178": [-0.61, -2.28, -0.73], "O183": [0.34, 2.47, -0.59], "Hf53": [1.87, 1.78, 0.36], "O160": [-2.37, 0.85], "O110": [0.94, 1.63, 2.13], "O95": [-1.93, 2.11, 1.21], "O105": [1.21, -1.8, 2.56], "H199": [-2.7, 0.87, -2.06], "Hf93": [1.91, 0.06, 3.09], "O166": [-3.58, -0.12, 1.04], "Hf77": [-1.26, 3.58, -0.13], "S7": [-0.41, 0.58, -3.82], "Hf86": [-0.79, -1.91, 3.37], "O170": [2.56, -3.09, 0.11], "O190": [-3.09, -2.53, -0.49], "O137": [4.18, -1.22, -0.99], "Hf60": [4.13, -2.03, 0.98], "O172": [3.73, -1.03, 2.75], "Hf83": [-3.97, -0.61, 2.95], "O108": [-3.24, 1.23, 3.66], "O145": [-2.72, -1.67, 4.02], "O148": [-4.46, -2.43, 1.96], "O169": [3.51, -3.52, 2.42], "O126": [5.48, -0.34, 1.02], "O161": [5.73, -3.19, 1.0], "O153": [-5.75, -0.31, 3.75]}}, {"charge": "+1", "net_spin_moment_mu_B": 0, "atoms": [{"atom": "H199", "bonds_angstrom": {"Hf73": 2.105, "Hf69": 2.132}, "bond_angles_degrees": [101.9], "iao_charge": -0.34}], "new_bonds_angstrom": {"Hf53–O180": 2.75, "Hf69–H199": 2.13, "Hf73–H199": 2.11}, "largest_move_of_a_host_atom_angstrom": {"within 5 Å": 0.28, "beyond": 0.1}, "included_correction_for_periodic_images_eV": 0.05}], "hydrogen's_vibrations_in_r²SCAN": {"charge": "+3", "stretches_with_only_that_bond's_atoms_moving_per_cm": [{"bond": "O160–H199", "length_angstrom": 0.979, "with_H": {"harmonic": 3397, "anharmonic_fundamental": 3104}, "with_D": {"harmonic": 2473, "anharmonic_fundamental": 2319}}], "harmonic_modes_of_its_H_with_all_other_atoms_held_per_cm": [518, 802, 3307], "their_zero_point_energy_eV": {"H": 0.287, "D": 0.203}}, "higher_forms_with_the_passivant": {"charge +3": {"HSE06": [{"eV_higher": 0.11, "net_spin_moment_mu_B": 0, "new_bonds_angstrom": {"Hf52–O143": 2.33, "Hf53–O180": 2.34, "Hf54–O105": 2.74, "Hf58–O159": 2.38, "Hf63–O168": 2.62, "Hf73–O129": 2.28, "Hf77–O121": 2.41, "Hf93–O130": 2.33, "O183–H199": 0.98}, "broken_bonds_angstrom": {"Hf83–O129": 3.39}}], "r²SCAN": [{"eV_higher": 0.04, "net_spin_moment_mu_B": 0, "new_bonds_angstrom": {"Hf53–O180": 2.37, "Hf54–O105": 2.71, "Hf58–O159": 2.37, "Hf63–O168": 2.58, "Hf73–O129": 2.29, "Hf77–O121": 2.41, "Hf93–O130": 2.35, "O183–H199": 0.99}, "broken_bonds_angstrom": {"Hf83–O129": 3.4}}, {"eV_higher": 0.13, "net_spin_moment_mu_B": 0, "new_bonds_angstrom": {"Hf53–O180": 2.62, "Hf54–O105": 2.74, "Hf58–O159": 2.25, "Hf63–O168": 2.33, "Hf73–O129": 2.2, "Hf93–O130": 2.42, "O178–H199": 0.97}, "broken_bonds_angstrom": {"Hf63–O178": 3.47, "Hf83–O129": 3.49}}, {"eV_higher": 0.24, "net_spin_moment_mu_B": 0, "new_bonds_angstrom": {"Hf93–O130": 2.37, "O157–H199": 1.0}, "broken_bonds_angstrom": {"Hf60–O157": 3.22, "Hf93–O157": 3.31}}, {"eV_higher": 0.29, "net_spin_moment_mu_B": 0, "new_bonds_angstrom": {"Hf53–O180": 2.75, "Hf93–O130": 2.35, "O157–H199": 1.0}, "broken_bonds_angstrom": {"Hf60–O157": 3.25, "Hf93–O157": 3.33}}, {"eV_higher": 0.45, "net_spin_moment_mu_B": 0, "new_bonds_angstrom": {"Hf53–O180": 2.63, "Hf93–O130": 2.44, "O129–H199": 0.99}, "broken_bonds_angstrom": {"Hf60–O157": 2.88}}]}, "charge +1": {"HSE06": [{"eV_higher": 0.07, "net_spin_moment_mu_B": 0, "new_bonds_angstrom": {"Hf52–O143": 2.4, "Hf53–O180": 2.76, "Hf58–O159": 2.47, "Hf69–H199": 2.14, "Hf73–O129": 2.27, "Hf73–H199": 2.06, "Hf93–O130": 2.46}, "broken_bonds_angstrom": {"Hf83–O129": 3.24}}], "r²SCAN": [{"eV_higher": 0.07, "net_spin_moment_mu_B": 0, "new_bonds_angstrom": {"Hf53–O180": 2.76, "Hf58–O159": 2.45, "Hf69–H199": 2.16, "Hf73–O129": 2.28, "Hf73–H199": 2.06, "Hf93–O130": 2.49}, "broken_bonds_angstrom": {"Hf83–O129": 3.23}}]}}, "charges_tried_and_not_held_with_the_passivant": {"r²SCAN": {"0": "an electron lay in the stack's own empty states, wholly or in part"}}, "run_times": ["r²SCAN relaxation in our DFT code, 44 runs (197 to 199 atoms): 98 to 1,335 s each on 16 vCPUs (AMD EPYC, Intel Xeon).", "search of the defect's forms with the learned potential PET-MAD, 6 runs (197 to 199 atoms): 132 to 504 s each on 16 vCPUs (AMD EPYC, Intel Xeon).", "r²SCAN single point with a search for lower states in our DFT code, 5 runs (197 to 199 atoms): 279 to 873 s each on 16 vCPUs (AMD EPYC, Intel Xeon).", "r²SCAN rough single points on the proposed forms in our DFT code, 14 runs (197 to 199 atoms): 34 to 209 s each on 16 vCPUs (AMD EPYC, AMD EPYC 9755, Intel Xeon, Intel Xeon 6975P-C).", "relaxations with a learned potential, and not DFT, 13 runs (197 to 199 atoms): 5 to 18 s each on one shared H100.", "HSE06 relaxation in our DFT code, 11 runs (197 to 199 atoms): 401 to 5,177 s each on 16 vCPUs (AMD EPYC, AMD EPYC 9755, Intel Xeon).", "HSE06 single point with a search for lower states in our DFT code, 3 runs (197 to 199 atoms): 53 to 58 s each on one H200.", "HISS single point with a search for lower states in our DFT code (197 atoms): 78 s on one H200.", "HISS single point with a search for lower states in our DFT code, 3 runs (198 atoms): 80 to 92 s each on one H100.", "TASK single point with a search for lower states in our DFT code, 2 runs (197 to 198 atoms): 451 to 770 s each on 16 vCPUs (AMD EPYC).", "r²SCAN relaxation in our DFT code, 14 runs (198 atoms): 15 to 28 s each on one H100.", "r²SCAN single point with a search for lower states in our DFT code, 4 runs (198 to 199 atoms): 25 to 27 s each on one H100.", "HSE06 relaxation in our DFT code, 4 runs (198 atoms): 21 to 31 s each on one H100.", "HSE06 single point with a search for lower states in our DFT code, 2 runs (198 atoms): 56 s each on one H100.", "TASK single point with a search for lower states in our DFT code, 2 runs (198 atoms): 26 to 31 s each on one H100.", "r²SCAN displacements of hydrogen in our DFT code (198 atoms): 984 s on 16 vCPUs (AMD EPYC 9755).", "HSE06 single point with a search for lower states in our DFT code (199 atoms): 1,641 s on 32 vCPUs (AMD EPYC)."]}